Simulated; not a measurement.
{"formula": "InAs", "space_group": "F-43m", "property": "point defect", "of": {"defect": "Cd on In's site"}, "method": {"name": "r²SCAN+rVV10 supercell at one k-point, searched from several starting structures in PBEsol, corrected for its size, and set against HSE06's band edges, with the energies of the states that are stable or nearly so from a larger supercell of 128 atoms", "program": "VASP 6.6.1, with our DFT code for the band edges and the permittivity, and pydefect 0.10.1 for the correction", "known_error": "Twenty-four acceptors' levels were 0.26 eV from measured ones on average, and mostly too deep; formation energies were 0.5 eV off for Schottky and Frenkel pairs, nearly all in halides, and a like calculation of neutral oxygen vacancies was 0.8 eV off; those tests had no larger supercell, with which 21 acceptors' error fell from 0.22 to 0.16 eV. This method failed a later check on impurities in Ge, which was that check's only host with a gap under 1 eV. It missed 7 of 21 measured levels, and we allowed at most a fifth. With each missed one put at a band edge, it was off by 24% of the gap on average, and a guess of mid-gap by 23%. That leaves out 9 more, which it hadn't settled or hadn't been run for."}, "notes": ["Only the nearest neighbours are listed, so longer bonds may be left out."], "caution": "Some of these results are doubtful; see the notes after them.", "structure": {"cell": {"a": 6.082}, "sites": [["In", "4a", 0, 0, 0], ["As", "4c", 0.25, 0.25, 0.25]], "relaxed_in": "r²SCAN+rVV10", "starting_structure": "a measured one from the Crystallography Open Database"}, "values": {"host_band_gap_eV": 0.43, "stable_charges": [0, -1], "transition_levels": [{"charges": "0/-1", "above_valence_band_eV": 0.02, "below_conduction_band_eV": 0.4, "kind": "shallow acceptor"}], "formation_energy_with_fermi_level_at_valence_band_top_eV": {"0": 0.72, "-1": 0.74}, "formation_energy_with_fermi_level_in_mid_gap_eV": 0.53, "growth_for_these_energies": {"favours_the_defect": "most", "chemical_potentials_from_elements_at_0_K_eV": {"Cd": -0.19, "In": -0.62}, "in_equilibrium_with": ["solid CdAs from the Materials Project"]}}, "measured": ["Measured on InAs (F-43m): defect level above the valence band 11 meV, or 0.011 eV (for Cd, acceptor).", "Measured on InAs (F-43m): defect level above the valence band 11 meV (for Cd, acceptor).", "Measured on InAs (F-43m): defect level above the valence band 20 meV, or 0.02 eV (for Cd, acceptor).", "Measured on InAs (F-43m): defect level above the valence band 20 meV (for Cd, acceptor)."], "ground_state": {"method": "r²SCAN+rVV10", "program": "our DFT code", "energy_above_hull_meV_per_atom": 0, "magnetic_order": "none"}, "notes_on_the_results": {"notes": ["Charges from +1 to −1 were calculated, in a supercell of 54 atoms whose images lie 12.9 Å apart. There, at one mean-value k-point, away from Γ, VASP relaxed eight defect structures with PBEsol, and then, with r²SCAN+rVV10, the best at each charge that the defect held. A relaxation stops, often at its first step in the second functional, once it is predicted to gain under 4 meV more in the first or 8 meV in the second, and that gain is counted. One that runs out of steps may have up to 50 meV left. The size correction (after Kumagai and Oba) uses a static permittivity of 14.9, from our DFT code's perturbation theory with r²SCAN. That functional gives this crystal a direct gap of only 0.15 eV, so the permittivity is a rough one, from a coarse k-mesh that avoids the points of high symmetry.", "Aligned by the mean electrostatic potential, HSE06's valence-band top lies 0.14 eV below r²SCAN+rVV10's, and its conduction-band bottom 0.16 eV above r²SCAN+rVV10's, whose gap is 0.13 eV with the supercell's settings. Unless it is said below, a deep level stays put while those edges move, so its depth changes by that edge's shift.", "With r²SCAN+rVV10, VASP also relaxed the states that are stable or nearly so in a larger supercell, of 128 atoms whose images lie 17.2 Å apart, and corrected them likewise. That changed their energies by −0.01 eV at −1. The results include those changes, while the structures and any other state's energy are the first cell's. Counting from the valence-band top, the first cell alone gave (0/−1) shallow, about 0.023 eV from the valence-band top by a hydrogen-like model.", "The level (0/−1) is shallow: no deeper state of its hole was found by a search that began in PBEsol, and a hydrogen-like model with a calculated band mass of 0.37 free-electron masses binds it by roughly 0.023 eV.", "At a charge of −1, it has 4 As at 2.62 Å, where In had 4 As at 2.63 Å.", "The functionals r²SCAN+rVV10, HSE06 and DD-RSH-CAM agree that this defect can turn negative (an acceptor level), and that it is stable at a charge of 0 and −1. A level counts here however deep it is, and needn't dope the crystal. The one level that can be compared is (0/−1): r²SCAN+rVV10, HSE06 and DD-RSH-CAM make it shallow by the same hydrogen-like model, and differ by 1% of the gap. These results aren't independent: each hybrid starts from r²SCAN+rVV10's structures and spins and tries no other charge, and r²SCAN+rVV10 takes HSE06's band edges.", "Across a series of dopants on In's site in this crystal, r²SCAN+rVV10 and HSE06 only partly agree on the trend of the levels that both give as values. Among 14 dopants, 27 pairs of those levels have the same charges and lie at least 5% of the gap apart in some functional, and both put 20 of these pairs in the same order. That leaves out any level that one of them doesn't settle, on which they may agree less. On whether a dopant can turn positive, negative, both or neither anywhere in the gap, they agree for 20 of the 21 whose stable charges both give. DD-RSH-CAM has too few of those levels to be compared.", "The remaining notes are on the crystal's structure and ground state.", "In r²SCAN+rVV10, a gap as narrow as this crystal's is often half the real one, or less."]}, "run_times": {"this_property": ["Our DFT code, r²SCAN single point, 2 runs (2 atoms): 2 s (6×6×6 k-mesh) and 6 s (9×9×9 k-mesh) on 4 vCPUs (AMD EPYC 9R45).", "Our DFT code, r²SCAN single point with band energies, 4 runs (2 atoms, 7×7×7 k-mesh): from 3 s (bands at 2 k-points) to 5 s (bands at 4 k-points) on 4 vCPUs, summing to 16 s.", "Our DFT code, HSE06 single point with band energies, 2 runs (2 atoms, 7×7×7 k-mesh): 5 s (bands at 1 k-point) and 17 s (bands at 2 k-points) on 16 vCPUs (AMD EPYC).", "Our DFT code, r²SCAN DFPT permittivity and Born charges with their ground state (2 atoms, 5×5×5 k-mesh): 16 s on 4 vCPUs (Intel Xeon Platinum 8488C).", "Our DFT code, r²SCAN DFPT Γ-point phonons with their ground state (2 atoms, 5×5×5 k-mesh): 31 s on 4 vCPUs (Intel Xeon Platinum 8259CL).", "pydefect, finite-size charge corrections, 8 runs: 2 to 3 s each on 4 vCPUs (AMD EPYC), summing to 17 s.", "Its runs, timed or not, include those on the perfect crystal, and any on an element, but not those behind its hull of competing phases."]}}